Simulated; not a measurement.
{"material": "amorphous Ga₁O₁.₀₉N₀.₂₇ on Ge", "family": "amorphous insulators on silicon, germanium and other cubic channels", "design": {"channel": "Ge", "host": "Ga", "guest": null, "share": 0.4, "nitrogen": 0.2}, "what": "one periodic stack of amorphous Ga₁O₁.₀₉N₀.₂₇ and Ge(001), with two interfaces", "formula": "Ga67Ge88N21O85", "method": "A stack is periodic, with two abrupt interfaces on Ge(001), and has no native oxide, interlayer, hydrogen or fixed charge. The insulator has just enough extra anions to take the electrons of the faces' cut bonds. The insulator was melted and quenched between the faces by the learned potential PET-MAD, with every mass set to 25 u, under restraints that keep the channel whole, its back bonds free of anions, the anions apart and the film unpolarised. Then r²SCAN relaxed it for up to about eight steps at one k-point, with the channel's inner planes held, and lined up the two sides by the potentials at their atoms. The insulator's edges are medians over 6 cells of the glass alone, which PET-MAD quenched and r²SCAN relaxed. They are from PBE0 with 1/ε∞ of exact exchange, in one snapshot of PET-MAD's zero-point and 300 K vibrations. The channel's edges are HSE06's at r²SCAN's lattice, with the valence edge raised as spin–orbit coupling raises r²SCAN's. The code is our DFT code, but for the channel's lattice and spin–orbit shift and the glass's ε∞, which are VASP's.", "check_against_measurements": {"summary": "This method failed its check, against internal photoemission from one group on 12 channels and photoemission from seven groups on silicon. Between channels, a change in the insulator's conduction edge over the channel's valence edge was 0.68 eV off (root mean square), where 0.5 was allowed and predicting no change gives 0.70. A change of insulator was 0.69 eV off for electrons, against 0.64, and 0.87 for holes, against 0.92. Without silica, both were about twice as far off as predicting no change. Against internal photoemission, the conduction edges of insulators other than silica lay 0.5 eV too low on silicon, on average, and 0.5 eV too high on germanium. Barriers for holes were 0.7 eV too high on average, and Al₂O₃'s and HfO₂'s on silicon 0.9 to 2.3 eV too high. Nine of the alloy channels weren't compared, SiGe among them. The channel's gap, which the barrier for electrons subtracts, is unchecked, as are the density, the permittivity and the bonds.", "properties": {}}, "caveats": ["The potential feels no long-range field, and it sets where the ions near the interface end up, and so the interface's dipole. Melting eight pairs again in r²SCAN moved their mean barriers by up to 0.7 eV, and the standard errors leave that out.", "A stack has a gap if r²SCAN gives it over 0.3 eV at its one k-point. The others are averaged in, and the mean is unsound if they are the majority.", "By our own rule, a cell is partly crystallised if its cations' strongest Bragg peak is over half a perfect crystal's. Glassy ones have 0.15 to 0.4 of it, and some lie between.", "The hybrid's gaps of these glasses can miss those of real films by about 2 eV either way. Silica's is 9.9 eV against a measured 8.9 (Afanas'ev and Stesmans, 2000)."], "this_stack": {"electron_barrier_ev": 0.055, "hole_barrier_ev": 2.958, "r2scan_gap_at_one_k_point_ev": 0.5}, "mean_of_all_stacks": {"electron_barrier_ev": 0.213, "hole_barrier_ev": 2.801, "percent_with_a_gap": 60.0}, "partly_crystallised": false, "strongest_bragg_peak_of_the_cations": 0.255, "mean_atom_of_the_channel_faces": {"bonds_to_insulator_anions": 2.0, "bonds_to_insulator_cations": 0.125, "bonds_along_the_face": 0.0, "share_with_under_four_bonds": 0.0}, "largest_force_left_ev_angstrom": 0.078, "quench_ps": 14.7, "structure_from_learned_potential": {"lattice_angstrom": [[11.361, 0.0, 0.0], [0.0, 11.361, 0.0], [0.0, 0.0, 33.765]], "sites_fractional": [["Ge", 0.0305, 0.9748, 0.414], ["Ge", 0.2876, 0.3149, 0.4129], ["Ge", 0.9945, 0.5237, 0.4307], ["Ge", 0.2862, 0.7458, 0.4207], ["Ge", 0.5281, 0.0205, 0.4308], ["Ge", 0.8143, 0.2745, 0.4278], ["Ge", 0.515, 0.4985, 0.4221], ["Ge", 0.7056, 0.7126, 0.4329], ["Ge", 0.1262, 0.4111, 0.3788], ["Ge", 0.386, 0.1338, 0.3838], ["Ge", 0.1495, 0.8531, 0.3738], ["Ge", 0.3988, 0.6215, 0.376], ["Ge", 0.6484, 0.3702, 0.3838], ["Ge", 0.9023, 0.1271, 0.3814], ["Ge", 0.6292, 0.8737, 0.3855], ["Ge", 0.8667, 0.6363, 0.3846], ["Ge", 0.0114, 0.2614, 0.338], ["Ge", 0.2607, 0.0049, 0.3382], ["Ge", 0.9977, 0.7472, 0.3375], ["Ge", 0.2594, 0.5124, 0.335], ["Ge", 0.5111, 0.253, 0.3394], ["Ge", 0.757, 0.0036, 0.3412], ["Ge", 0.5096, 0.7598, 0.337], ["Ge", 0.7563, 0.5032, 0.339], ["Ge", 0.125, 0.125, 0.2944], ["Ge", 0.375, 0.375, 0.2944], ["Ge", 0.125, 0.625, 0.2944], ["Ge", 0.375, 0.875, 0.2944], ["Ge", 0.625, 0.125, 0.2944], ["Ge", 0.875, 0.375, 0.2944], ["Ge", 0.625, 0.625, 0.2944], ["Ge", 0.875, 0.875, 0.2944], ["Ge", 0.0, 0.0, 0.2523], ["Ge", 0.25, 0.25, 0.2523], ["Ge", 0.0, 0.5, 0.2523], ["Ge", 0.25, 0.75, 0.2523], ["Ge", 0.5, 0.0, 0.2523], ["Ge", 0.75, 0.25, 0.2523], ["Ge", 0.5, 0.5, 0.2523], ["Ge", 0.75, 0.75, 0.2523], ["Ge", 0.125, 0.375, 0.2103], ["Ge", 0.375, 0.125, 0.2103], ["Ge", 0.125, 0.875, 0.2103], ["Ge", 0.375, 0.625, 0.2103], ["Ge", 0.625, 0.375, 0.2103], ["Ge", 0.875, 0.125, 0.2103], ["Ge", 0.625, 0.875, 0.2103], ["Ge", 0.875, 0.625, 0.2103], ["Ge", 0.0, 0.25, 0.1682], ["Ge", 0.25, 0.0, 0.1682], ["Ge", 0.0, 0.75, 0.1682], ["Ge", 0.25, 0.5, 0.1682], ["Ge", 0.5, 0.25, 0.1682], ["Ge", 0.75, 0.0, 0.1682], ["Ge", 0.5, 0.75, 0.1682], ["Ge", 0.75, 0.5, 0.1682], ["Ge", 0.125, 0.125, 0.1262], ["Ge", 0.375, 0.375, 0.1262], ["Ge", 0.125, 0.625, 0.1262], ["Ge", 0.375, 0.875, 0.1262], ["Ge", 0.625, 0.125, 0.1262], ["Ge", 0.875, 0.375, 0.1262], ["Ge", 0.625, 0.625, 0.1262], ["Ge", 0.875, 0.875, 0.1262], ["Ge", 0.002, 0.9943, 0.0831], ["Ge", 0.2529, 0.2502, 0.082], ["Ge", 0.9982, 0.5009, 0.0837], ["Ge", 0.2543, 0.7465, 0.081], ["Ge", 0.4981, 0.0002, 0.0837], ["Ge", 0.7493, 0.2513, 0.0837], ["Ge", 0.4968, 0.4972, 0.0815], ["Ge", 0.7571, 0.7486, 0.0837], ["Ge", 0.1177, 0.3736, 0.0421], ["Ge", 0.3849, 0.1286, 0.0387], ["Ge", 0.1231, 0.8664, 0.0385], ["Ge", 0.3789, 0.6235, 0.0356], ["Ge", 0.6143, 0.3599, 0.0399], ["Ge", 0.877, 0.1254, 0.0443], ["Ge", 0.6267, 0.8731, 0.0452], ["Ge", 0.885, 0.6293, 0.039], ["Ge", 0.0077, 0.2314, 0.9987], ["Ge", 0.2356, 0.0165, 0.0023], ["Ge", 0.0337, 0.7201, 0.9885], ["Ge", 0.2306, 0.501, 0.9986], ["Ge", 0.531, 0.2094, 0.9875], ["Ge", 0.7427, 0.0084, 0.0056], ["Ge", 0.5379, 0.7363, 0.998], ["Ge", 0.732, 0.5104, 0.0077], ["O", 0.7584, 0.1692, 0.6326], ["O", 0.1252, 0.1285, 0.9829], ["N", 0.5987, 0.6027, 0.4549], ["O", 0.3716, 0.8549, 0.8159], ["Ga", 0.7322, 0.0261, 0.8633], ["O", 0.7617, 0.6531, 0.6175], ["O", 0.5442, 0.3087, 0.8475], ["O", 0.8355, 0.9209, 0.9763], ["Ga", 0.9449, 0.4172, 0.6939], ["Ga", 0.109, 0.9507, 0.5286], ["Ga", 0.4593, 0.7438, 0.6235], ["O", 0.7426, 0.1759, 0.8943], ["Ga", 0.1535, 0.0705, 0.9279], ["O", 0.5457, 0.4798, 0.9145], ["Ga", 0.1556, 0.2576, 0.5499], ["O", 0.2777, 0.3571, 0.5354], ["N", 0.6229, 0.3438, 0.6777], ["Ga", 0.2453, 0.8119, 0.5733], ["O", 0.1258, 0.928, 0.5845], ["Ga", 0.1642, 0.0531, 0.6184], ["Ga", 0.2525, 0.1802, 0.8448], ["O", 0.2469, 0.6392, 0.6909], ["Ga", 0.3167, 0.6333, 0.5108], ["Ga", 0.7453, 0.3331, 0.6357], ["N", 0.415, 0.323, 0.6131], ["Ga", 0.7621, 0.0706, 0.5815], ["Ga", 0.2559, 0.4736, 0.8377], ["N", 0.8221, 0.4732, 0.7327], ["O", 0.1139, 0.5421, 0.8273], ["Ga", 0.4187, 0.3998, 0.5636], ["N", 0.9482, 0.5555, 0.5644], ["Ga", 0.7759, 0.5433, 0.5704], ["Ga", 0.9095, 0.9297, 0.6321], ["O", 0.5084, 0.8165, 0.87], ["Ga", 0.9327, 0.4655, 0.8573], ["Ga", 0.3972, 0.8799, 0.4927], ["Ga", 0.8477, 0.6742, 0.6626], ["Ga", 0.9766, 0.1916, 0.8324], ["O", 0.8954, 0.1646, 0.5694], ["Ga", 0.6616, 0.458, 0.7187], ["O", 0.7021, 0.661, 0.8994], ["O", 0.6376, 0.6204, 0.9863], ["Ga", 0.2643, 0.6151, 0.6391], ["O", 0.2174, 0.3215, 0.8168], ["Ga", 0.8379, 0.8708, 0.7109], ["Ga", 0.0396, 0.6587, 0.5268], ["O", 0.3023, 0.0472, 0.6461], ["O", 0.2427, 0.1846, 0.9001], ["Ga", 0.4234, 0.1481, 0.6203], ["N", 0.8104, 0.9147, 0.5884], ["O", 0.8886, 0.2578, 0.7111], ["O", 0.825, 0.226, 0.4801], ["O", 0.1718, 0.4837, 0.622], ["O", 0.6823, 0.6582, 0.5474], ["O", 0.9829, 0.6873, 0.7665], ["N", 0.4815, 0.2406, 0.938], ["O", 0.0051, 0.7724, 0.9377], ["Ga", 0.86, 0.5815, 0.7753], ["O", 0.5187, 0.9878, 0.4869], ["Ga", 0.4924, 0.1196, 0.5291], ["Ga", 0.7432, 0.0552, 0.7741], ["Ga", 0.7068, 0.7859, 0.5865], ["O", 0.2314, 0.7101, 0.8776], ["Ga", 0.699, 0.5115, 0.9204], ["Ga", 0.9305, 0.447, 0.5127], ["N", 0.6627, 0.1417, 0.5409], ["O", 0.3692, 0.8681, 0.4394], ["O", 0.2695, 0.3875, 0.9666], ["Ga", 0.577, 0.2027, 0.8941], ["O", 0.6418, 0.0025, 0.8133], ["O", 0.7934, 0.7006, 0.8109], ["Ga", 0.3557, 0.816, 0.7627], ["O", 0.1353, 0.0007, 0.4528], ["O", 0.6921, 0.1083, 0.7237], ["Ga", 0.8113, 0.1352, 0.686], ["Ga", 0.849, 0.3274, 0.7649], ["O", 0.9104, 0.3926, 0.4417], ["O", 0.979, 0.3067, 0.87], ["O", 0.2657, 0.9777, 0.9533], ["Ga", 0.6753, 0.3128, 0.5418], ["O", 0.5038, 0.0988, 0.6665], ["N", 0.1091, 0.1148, 0.5215], ["O", 0.9462, 0.6192, 0.8783], ["O", 0.4914, 0.8195, 0.6743], ["O", 0.4855, 0.7075, 0.7545], ["O", 0.5614, 0.5609, 0.6937], ["O", 0.4443, 0.7408, 0.5136], ["O", 0.8091, 0.9822, 0.6735], ["Ga", 0.2528, 0.3413, 0.632], ["Ga", 0.9025, 0.9134, 0.9277], ["N", 0.0204, 0.0073, 0.9057], ["Ga", 0.5713, 0.1985, 0.7037], ["Ga", 0.8147, 0.7199, 0.8658], ["Ga", 0.1095, 0.6927, 0.8046], ["O", 0.4177, 0.0757, 0.5735], ["Ga", 0.5728, 0.7177, 0.7067], ["O", 0.1151, 0.0992, 0.8312], ["Ga", 0.5815, 0.2931, 0.7934], ["Ga", 0.3765, 0.7293, 0.8533], ["O", 0.4369, 0.5311, 0.5303], ["N", 0.2983, 0.766, 0.6204], ["O", 0.7486, 0.7784, 0.4785], ["Ga", 0.0039, 0.4958, 0.6138], ["Ga", 0.9775, 0.2151, 0.6149], ["N", 0.7747, 0.8776, 0.8897], ["Ga", 0.3563, 0.3284, 0.7324], ["O", 0.2085, 0.2756, 0.4577], ["O", 0.9659, 0.5639, 0.6652], ["Ga", 0.9039, 0.8191, 0.7933], ["O", 0.5336, 0.8143, 0.9538], ["O", 0.7686, 0.4324, 0.5224], ["O", 0.3301, 0.4722, 0.7578], ["O", 0.0104, 0.8224, 0.5169], ["O", 0.9398, 0.8075, 0.6687], ["Ga", 0.4879, 0.9643, 0.8386], ["O", 0.3375, 0.3769, 0.6811], ["O", 0.8606, 0.0151, 0.5019], ["N", 0.1511, 0.2258, 0.606], ["N", 0.8538, 0.9365, 0.7603], ["O", 0.0165, 0.3194, 0.5276], ["Ga", 0.4072, 0.965, 0.6826], ["N", 0.92, 0.359, 0.637], ["O", 0.1948, 0.6679, 0.5459], ["O", 0.1362, 0.6074, 0.9745], ["O", 0.5108, 0.3089, 0.5268], ["O", 0.4299, 0.5687, 0.6271], ["O", 0.2675, 0.8967, 0.5251], ["O", 0.7791, 0.45, 0.9631], ["Ga", 0.4843, 0.4362, 0.655], ["Ga", 0.2069, 0.561, 0.733], ["Ga", 0.4815, 0.4557, 0.8678], ["O", 0.7408, 0.733, 0.7041], ["O", 0.649, 0.1069, 0.9785], ["O", 0.6508, 0.1161, 0.4424], ["O", 0.5858, 0.4508, 0.7708], ["Ga", 0.4605, 0.5599, 0.7784], ["Ga", 0.7236, 0.0949, 0.4897], ["Ga", 0.3646, 0.1003, 0.764], ["Ga", 0.6222, 0.8054, 0.9091], ["O", 0.093, 0.4335, 0.7323], ["N", 0.4803, 0.2283, 0.7512], ["Ga", 0.8845, 0.863, 0.4837], ["O", 0.2425, 0.2134, 0.7449], ["N", 0.0011, 0.566, 0.4824], ["O", 0.8762, 0.4521, 0.8071], ["O", 0.7355, 0.2302, 0.7889], ["O", 0.9867, 0.2523, 0.7825], ["O", 0.2353, 0.6956, 0.77], ["Ga", 0.0301, 0.972, 0.8524], ["O", 0.8813, 0.0581, 0.835], ["N", 0.3986, 0.4017, 0.4431], ["Ga", 0.1308, 0.3097, 0.7684], ["O", 0.6846, 0.4051, 0.5907], ["Ga", 0.0762, 0.7219, 0.8877], ["Ga", 0.9482, 0.1671, 0.516], ["O", 0.0087, 0.0636, 0.6393], ["O", 0.3666, 0.1537, 0.4926], ["O", 0.5631, 0.0453, 0.8805], ["O", 0.3754, 0.0975, 0.8202], ["Ga", 0.5698, 0.6337, 0.5097], ["Ga", 0.334, 0.3077, 0.926], ["Ga", 0.8568, 0.2844, 0.91], ["N", 0.0275, 0.8147, 0.8355], ["N", 0.3687, 0.9592, 0.7361], ["Ga", 0.2084, 0.1241, 0.4762], ["O", 0.7984, 0.4233, 0.888], ["O", 0.9493, 0.261, 0.9525], ["N", 0.407, 0.5682, 0.8321], ["O", 0.2461, 0.6613, 0.4629], ["Ga", 0.3672, 0.3197, 0.4896], ["O", 0.3283, 0.4033, 0.8817], ["O", 0.556, 0.8232, 0.5925], ["O", 0.9296, 0.8706, 0.4323]]}, "structure_after_r2scan": {"lattice_angstrom": [[11.361, 0.0, 0.0], [0.0, 11.361, 0.0], [0.0, 0.0, 33.765]], "sites_fractional": [["Ge", 0.0194, 0.97, 0.4142], ["Ge", 0.2771, 0.3079, 0.4103], ["Ge", 0.9852, 0.5181, 0.4292], ["Ge", 0.2765, 0.7448, 0.4185], ["Ge", 0.5137, 0.0161, 0.4282], ["Ge", 0.8033, 0.2719, 0.4258], ["Ge", 0.5038, 0.493, 0.4202], ["Ge", 0.6934, 0.7084, 0.4305], ["Ge", 0.1201, 0.4089, 0.3776], ["Ge", 0.3773, 0.1307, 0.3827], ["Ge", 0.1403, 0.8532, 0.3733], ["Ge", 0.3919, 0.6195, 0.3753], ["Ge", 0.641, 0.368, 0.3835], ["Ge", 0.8968, 0.1254, 0.3817], ["Ge", 0.6193, 0.8701, 0.3854], ["Ge", 0.8585, 0.6317, 0.3846], ["Ge", 0.0073, 0.2582, 0.3374], ["Ge", 0.2562, 0.0015, 0.3372], ["Ge", 0.9921, 0.7431, 0.3369], ["Ge", 0.255, 0.51, 0.334], ["Ge", 0.5071, 0.2497, 0.3388], ["Ge", 0.7527, 0.9998, 0.3412], ["Ge", 0.5053, 0.7568, 0.336], ["Ge", 0.7521, 0.4989, 0.3383], ["Ge", 0.125, 0.125, 0.2944], ["Ge", 0.375, 0.375, 0.2944], ["Ge", 0.125, 0.625, 0.2944], ["Ge", 0.375, 0.875, 0.2944], ["Ge", 0.625, 0.125, 0.2944], ["Ge", 0.875, 0.375, 0.2944], ["Ge", 0.625, 0.625, 0.2944], ["Ge", 0.875, 0.875, 0.2944], ["Ge", 0.0, 0.0, 0.2523], ["Ge", 0.25, 0.25, 0.2523], ["Ge", 0.0, 0.5, 0.2523], ["Ge", 0.25, 0.75, 0.2523], ["Ge", 0.5, 0.0, 0.2523], ["Ge", 0.75, 0.25, 0.2523], ["Ge", 0.5, 0.5, 0.2523], ["Ge", 0.75, 0.75, 0.2523], ["Ge", 0.125, 0.375, 0.2103], ["Ge", 0.375, 0.125, 0.2103], ["Ge", 0.125, 0.875, 0.2103], ["Ge", 0.375, 0.625, 0.2103], ["Ge", 0.625, 0.375, 0.2103], ["Ge", 0.875, 0.125, 0.2103], ["Ge", 0.625, 0.875, 0.2103], ["Ge", 0.875, 0.625, 0.2103], ["Ge", 0.0, 0.25, 0.1682], ["Ge", 0.25, 0.0, 0.1682], ["Ge", 0.0, 0.75, 0.1682], ["Ge", 0.25, 0.5, 0.1682], ["Ge", 0.5, 0.25, 0.1682], ["Ge", 0.75, 0.0, 0.1682], ["Ge", 0.5, 0.75, 0.1682], ["Ge", 0.75, 0.5, 0.1682], ["Ge", 0.125, 0.125, 0.1262], ["Ge", 0.375, 0.375, 0.1262], ["Ge", 0.125, 0.625, 0.1262], ["Ge", 0.375, 0.875, 0.1262], ["Ge", 0.625, 0.125, 0.1262], ["Ge", 0.875, 0.375, 0.1262], ["Ge", 0.625, 0.625, 0.1262], ["Ge", 0.875, 0.875, 0.1262], ["Ge", 0.9982, 0.997, 0.0834], ["Ge", 0.2484, 0.2524, 0.0822], ["Ge", 0.9951, 0.5027, 0.084], ["Ge", 0.2515, 0.748, 0.081], ["Ge", 0.4943, 0.0013, 0.0839], ["Ge", 0.7458, 0.254, 0.0844], ["Ge", 0.4942, 0.4986, 0.0818], ["Ge", 0.7542, 0.7501, 0.0836], ["Ge", 0.1106, 0.3738, 0.0419], ["Ge", 0.3751, 0.1274, 0.0383], ["Ge", 0.117, 0.8683, 0.0386], ["Ge", 0.3735, 0.622, 0.0352], ["Ge", 0.6086, 0.3603, 0.04], ["Ge", 0.8696, 0.1267, 0.0444], ["Ge", 0.6206, 0.872, 0.045], ["Ge", 0.8764, 0.6255, 0.0381], ["Ge", 0.9969, 0.2339, 0.9983], ["Ge", 0.2256, 0.0163, 0.0013], ["Ge", 0.0232, 0.7227, 0.9903], ["Ge", 0.2193, 0.5042, 0.9988], ["Ge", 0.5168, 0.2136, 0.9887], ["Ge", 0.7291, 0.0142, 0.0066], ["Ge", 0.5341, 0.7305, 0.9984], ["Ge", 0.7264, 0.5039, 0.0056], ["O", 0.7275, 0.1716, 0.6317], ["O", 0.1135, 0.1302, 0.9825], ["N", 0.5838, 0.6001, 0.4529], ["O", 0.3513, 0.8588, 0.8143], ["Ga", 0.7089, 0.0345, 0.8644], ["O", 0.7339, 0.6524, 0.6165], ["O", 0.518, 0.313, 0.8465], ["O", 0.8168, 0.9254, 0.9761], ["Ga", 0.9126, 0.4193, 0.6934], ["Ga", 0.0913, 0.9511, 0.5239], ["Ga", 0.4271, 0.7436, 0.6237], ["O", 0.7224, 0.1896, 0.8949], ["Ga", 0.1332, 0.0714, 0.9282], ["O", 0.5237, 0.4798, 0.9132], ["Ga", 0.1311, 0.2605, 0.5482], ["O", 0.2556, 0.3561, 0.5331], ["N", 0.5932, 0.3462, 0.6769], ["Ga", 0.2207, 0.8137, 0.5718], ["O", 0.1028, 0.9308, 0.5807], ["Ga", 0.1362, 0.0536, 0.6155], ["Ga", 0.227, 0.1852, 0.8449], ["O", 0.2098, 0.6432, 0.6913], ["Ga", 0.2979, 0.6355, 0.509], ["Ga", 0.7161, 0.3349, 0.6343], ["N", 0.3865, 0.326, 0.6115], ["Ga", 0.7345, 0.072, 0.5799], ["Ga", 0.2275, 0.4748, 0.8385], ["N", 0.7914, 0.4775, 0.7323], ["O", 0.0816, 0.537, 0.8275], ["Ga", 0.3946, 0.4003, 0.5614], ["N", 0.9244, 0.5563, 0.5629], ["Ga", 0.7531, 0.5447, 0.568], ["Ga", 0.8793, 0.9325, 0.6316], ["O", 0.4779, 0.8256, 0.8715], ["Ga", 0.915, 0.4744, 0.8557], ["Ga", 0.3793, 0.8815, 0.4906], ["Ga", 0.8165, 0.6763, 0.6619], ["Ga", 0.9493, 0.2018, 0.8342], ["O", 0.8698, 0.1637, 0.5685], ["Ga", 0.6315, 0.461, 0.7179], ["O", 0.6718, 0.6661, 0.8963], ["O", 0.6354, 0.617, 0.9828], ["Ga", 0.2311, 0.6188, 0.6396], ["O", 0.1928, 0.3247, 0.8158], ["Ga", 0.8089, 0.8742, 0.7102], ["Ga", 0.019, 0.6573, 0.5253], ["O", 0.2742, 0.0482, 0.6433], ["O", 0.222, 0.1856, 0.9], ["Ga", 0.3966, 0.1512, 0.6192], ["N", 0.7773, 0.9157, 0.5888], ["O", 0.8559, 0.2618, 0.7111], ["O", 0.8057, 0.2245, 0.4784], ["O", 0.1417, 0.4854, 0.6221], ["O", 0.6604, 0.6606, 0.5455], ["O", 0.9597, 0.6882, 0.768], ["N", 0.4618, 0.243, 0.9391], ["O", 0.985, 0.7742, 0.9395], ["Ga", 0.833, 0.5857, 0.7748], ["O", 0.5017, 0.9885, 0.485], ["Ga", 0.472, 0.1197, 0.5276], ["Ga", 0.7145, 0.0585, 0.7734], ["Ga", 0.6767, 0.7846, 0.5857], ["O", 0.1946, 0.7145, 0.8678], ["Ga", 0.6753, 0.5193, 0.9196], ["Ga", 0.9077, 0.4458, 0.5092], ["N", 0.6409, 0.1435, 0.5383], ["O", 0.3561, 0.8699, 0.4372], ["O", 0.2446, 0.3949, 0.9637], ["Ga", 0.5579, 0.2123, 0.895], ["O", 0.6168, 0.0034, 0.813], ["O", 0.7657, 0.7062, 0.8098], ["Ga", 0.3248, 0.8193, 0.7618], ["O", 0.1174, 0.9917, 0.4561], ["O", 0.6593, 0.109, 0.7229], ["Ga", 0.7777, 0.1412, 0.6856], ["Ga", 0.8192, 0.333, 0.7656], ["O", 0.8978, 0.3895, 0.4418], ["O", 0.9575, 0.3173, 0.871], ["O", 0.2474, 0.9768, 0.9518], ["Ga", 0.6528, 0.3145, 0.5394], ["O", 0.472, 0.1022, 0.6664], ["N", 0.0878, 0.1176, 0.5202], ["O", 0.9215, 0.6304, 0.877], ["O", 0.4603, 0.8227, 0.6738], ["O", 0.4527, 0.7092, 0.7533], ["O", 0.5328, 0.5644, 0.6928], ["O", 0.4264, 0.7416, 0.5107], ["O", 0.7856, 0.9884, 0.6736], ["Ga", 0.2243, 0.3435, 0.6306], ["Ga", 0.8803, 0.9166, 0.9279], ["N", 0.0034, 0.0019, 0.9055], ["Ga", 0.5389, 0.2014, 0.7034], ["Ga", 0.7881, 0.7267, 0.8646], ["Ga", 0.0865, 0.696, 0.8092], ["O", 0.4027, 0.0768, 0.5729], ["Ga", 0.542, 0.7204, 0.706], ["O", 0.0879, 0.1081, 0.831], ["Ga", 0.55, 0.2956, 0.7925], ["Ga", 0.3528, 0.7343, 0.8514], ["O", 0.4159, 0.5323, 0.5288], ["N", 0.266, 0.7695, 0.6204], ["O", 0.7318, 0.7749, 0.4766], ["Ga", 0.9744, 0.497, 0.6131], ["Ga", 0.9513, 0.2164, 0.6136], ["N", 0.7505, 0.8834, 0.8897], ["Ga", 0.3233, 0.3319, 0.732], ["O", 0.1915, 0.2722, 0.4544], ["O", 0.9332, 0.5649, 0.6643], ["Ga", 0.879, 0.8221, 0.7924], ["O", 0.5167, 0.8111, 0.9549], ["O", 0.7458, 0.4341, 0.52], ["O", 0.298, 0.477, 0.7563], ["O", 0.9908, 0.8209, 0.5152], ["O", 0.9087, 0.8093, 0.668], ["Ga", 0.4648, 0.9709, 0.8384], ["O", 0.3087, 0.3748, 0.6801], ["O", 0.8399, 0.0132, 0.501], ["N", 0.1241, 0.228, 0.6044], ["N", 0.8252, 0.9392, 0.7597], ["O", 0.9905, 0.3202, 0.5273], ["Ga", 0.3737, 0.9678, 0.6811], ["N", 0.8919, 0.3592, 0.6363], ["O", 0.1752, 0.6701, 0.5439], ["O", 0.1266, 0.6136, 0.975], ["O", 0.4884, 0.3103, 0.5252], ["O", 0.3959, 0.5714, 0.6282], ["O", 0.2506, 0.8977, 0.5237], ["O", 0.759, 0.4386, 0.9591], ["Ga", 0.4534, 0.4369, 0.6542], ["Ga", 0.1707, 0.5675, 0.7341], ["Ga", 0.4564, 0.4593, 0.8669], ["O", 0.7095, 0.7378, 0.7029], ["O", 0.6349, 0.1118, 0.9793], ["O", 0.6363, 0.1117, 0.4396], ["O", 0.5523, 0.4528, 0.7694], ["Ga", 0.4278, 0.5622, 0.7774], ["Ga", 0.7039, 0.094, 0.4878], ["Ga", 0.3319, 0.1032, 0.7633], ["Ga", 0.5981, 0.8109, 0.909], ["O", 0.0614, 0.4365, 0.7324], ["N", 0.4475, 0.2315, 0.7506], ["Ga", 0.865, 0.8616, 0.4822], ["O", 0.2102, 0.2164, 0.7443], ["N", 0.9846, 0.5646, 0.4809], ["O", 0.8474, 0.4569, 0.8067], ["O", 0.7037, 0.2338, 0.7873], ["O", 0.9562, 0.2567, 0.7831], ["O", 0.2052, 0.6988, 0.7713], ["Ga", 0.0029, 0.9805, 0.8514], ["O", 0.8553, 0.0673, 0.8359], ["N", 0.3854, 0.3962, 0.4407], ["Ga", 0.1, 0.3131, 0.7686], ["O", 0.6615, 0.4058, 0.5884], ["Ga", 0.0466, 0.7362, 0.8887], ["Ga", 0.9258, 0.1659, 0.5154], ["O", 0.9824, 0.0628, 0.6366], ["O", 0.3454, 0.1525, 0.4921], ["O", 0.542, 0.0559, 0.8795], ["O", 0.3472, 0.0993, 0.8195], ["Ga", 0.5512, 0.6352, 0.5067], ["Ga", 0.3146, 0.3083, 0.9262], ["Ga", 0.8327, 0.3043, 0.9135], ["N", 0.9968, 0.8232, 0.8348], ["N", 0.333, 0.9624, 0.7347], ["Ga", 0.1884, 0.1246, 0.4753], ["O", 0.7774, 0.4368, 0.8859], ["O", 0.9366, 0.2572, 0.9515], ["N", 0.3782, 0.5713, 0.8316], ["O", 0.2317, 0.6616, 0.4605], ["Ga", 0.3481, 0.3186, 0.4875], ["O", 0.3051, 0.4023, 0.8808], ["O", 0.5246, 0.8166, 0.5915], ["O", 0.9123, 0.8704, 0.4309]]}, "definitions": "The barrier for holes is the channel's valence edge less the insulator's, and that for electrons is the insulator's conduction edge less the channel's. By our own rule, the glass's valence edge passes over one filled level for every 20 anions, which in oxides usually puts it 0.2 to 0.7 eV under the highest, and with nitrogen can put it further. Its conduction edge passes over up to as many empty levels that are spread over fewer than ten atoms.", "run_times": ["r²SCAN and HSE06 on the channel's crystal in our DFT code (8 atoms): 44 s on 16 vCPUs (Intel Xeon).", "melt, quench and vibrations of the glass with PET-MAD, 6 runs (130 atoms): 6,587 to 6,992 s each on 4 vCPUs (AMD EPYC).", "r²SCAN relaxation of the glass in our DFT code, 6 runs (130 atoms): 190 to 612 s each on 16 vCPUs (AMD EPYC, Intel Xeon).", "levels of the glass in our DFT code, once with HSE06 and twice with dielectric-dependent PBE0, 6 runs (130 atoms): 542 to 1,882 s each on 16 vCPUs (AMD EPYC, Intel Xeon).", "melt and quench of the insulator on the channel with PET-MAD, 10 runs (261 atoms): 1,251 to 1,640 s each on 16 vCPUs (AMD EPYC).", "r²SCAN relaxation of the stack in our DFT code, 10 runs (261 atoms): 333 to 1,346 s each on 16 vCPUs (AMD EPYC, Intel Xeon)."]}